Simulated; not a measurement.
{"formula": "C6H7AgN2O2S", "space_group": "P2_1/c", "property": "Bader charges", "method": {"name": "r²SCAN+rVV10, with Bader's analysis of the density", "program": "our DFT code", "known_error": "In our tests on over 100 crystals, our DFT code's and VASP's mean charges of an element differed by 0.01 e in the median, and by about 0.3 e at most, in perchlorates, where our DFT code's match a calculation with all the electrons."}, "notes": ["Sites are numbered by element in the order of the structure's list, and are given only where an element's atoms differ by 0.05 e or more.", "A Bader charge is not an oxidation state: in a salt it's usually smaller, and in an alloy it also counts how the atoms share the space.", "Our own script averages the atoms' charges, and gives any maximum of the density on a bond between two like atoms of a non-metal or metalloid to those atoms.", "The remaining notes are on the crystal's structure and ground state.", "r²SCAN+rVV10 puts Cu's and Ag's filled d levels too high, so such a compound's gap is typically 0.6 to 1.1 eV too narrow, and can close."], "structure": {"cell": {"a": 6.416, "b": 14.951, "c": 7.936, "beta": 97.19}, "sites": [["Ag", "4e", 0.1335, 0.0242, 0.1362], ["C", "4e", 0.2535, 0.6097, -0.0046], ["C", "4e", 0.3069, 0.14, 0.8602], ["C", "4e", 0.3242, 0.6175, 0.4191], ["C", "4e", 0.3336, 0.1857, 0.0148], ["C", "4e", 0.4826, 0.6757, 0.3765], ["C", "4e", 0.4685, 0.0854, 0.8247], ["O", "4e", 0.1105, 0.7464, 0.1488], ["O", "4e", 0.1268, 0.118, 0.427], ["N", "4e", 0.1408, 0.6, 0.316], ["N", "4e", 0.3532, 0.5731, 0.5695], ["H", "4e", 0.1662, 0.147, 0.7709], ["H", "4e", 0.216, 0.6467, 0.8768], ["H", "4e", 0.223, 0.5383, 0.9768], ["H", "4e", 0.2122, 0.2299, 0.0486], ["H", "4e", 0.4165, 0.6223, 0.0472], ["H", "4e", 0.46, 0.7139, 0.2602], ["H", "4e", 0.4557, 0.0479, 0.7068], ["S", "4e", 0.0826, 0.6503, 0.1366]], "relaxed_in": "r²SCAN+rVV10", "starting_structure": "a measured one from the Crystallography Open Database"}, "values": {"mean_charges_e": {"Ag": 0.57, "C": 0.2, "O": -1.4, "N": -1.39, "H": 0.09, "S": 3.16}, "charges_of_unlike_sites_e": {"C1": -0.23, "C2": -0.02, "C3": 1.01, "C4": -0.05, "C5": -0.03, "C6": 0.51, "N1": -1.5, "N2": -1.28, "H1": 0.1, "H2": 0.12, "H3": 0.09, "H4": 0.11, "H5": 0.08, "H6": 0.09, "H7": 0.06}, "mean_basin_volumes_Å3": {"Ag": 21.4, "C": 9.8, "O": 17.9, "N": 12.8, "H": 6.0, "S": 5.5}}, "ground_state": {"method": "r²SCAN+rVV10", "program": "our DFT code", "energy_above_hull_meV_per_atom": 267, "magnetic_order": "none"}, "notes_on_the_results": {"notes": ["The remaining notes are on the crystal's structure and ground state.", "Its volume ends 5% smaller than in the measured structure from which it began. The calculation leaves out thermal and zero-point expansion."]}, "run_times": {"this_property": ["Our DFT code, r²SCAN+rVV10 single point with Bader charges (76 atoms, 60 k-points): 54 s on 16 vCPUs (Intel Xeon)."]}}